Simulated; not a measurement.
{"formula": "CaHf4Se8", "space_group": "R-3m", "property": "electric field gradients and quadrupole couplings", "method": {"name": "r²SCAN+rVV10", "program": "dft", "known_error": "In our tests on 74 crystals, 83 quadrupole couplings of various elements lay typically 10% from the measured ones, and within 25% four times in five, though small ones can be far off."}, "notes": ["The gradients are for atoms at rest. Vzz is the tensor's principal value of largest size. A coupling is the size of eQVzz/h, for the isotope's tabulated quadrupole moment Q (Stone, IAEA, INDC(NDS)-0833, 2021). A site's number counts its element's sites in the structure's order.", "Spin–orbit coupling is left out, which can move the gradients at and beside Hf. In our tests it moved some heavy elements' by next to nothing, and Bi's in Bi₂Se₃ by over half."], "structure": {"cell": {"a": 7.48, "c": 20.414}, "sites": [["Ca", "3a", 0, 0, 0], ["Hf", "3b", 0, 0, 0.5], ["Hf", "9d", 0.5, 0, 0.5], ["Se", "6c", 0, 0, 0.2437], ["Se", "18h", 0.1634, 0.8366, 0.5782]], "relaxed_in": "r²SCAN+rVV10", "starting_structure": "a calculated one from the Alexandria database"}, "values": {"sites": {"Ca": {"Vzz_1e21_V_per_m2": -0.39, "asymmetry": 0.0, "Vzz_axis": "along c", "isotope": "43Ca", "quadrupole_coupling_size_MHz": 0.386, "highest_NQR_line_MHz": 0.083}, "Hf1": {"Vzz_1e21_V_per_m2": -8.45, "asymmetry": 0.0, "isotope": "177Hf", "quadrupole_coupling_size_MHz": 688, "highest_NQR_line_MHz": 148}, "Hf2": {"Vzz_1e21_V_per_m2": -7.98, "asymmetry": 0.24, "isotope": "177Hf", "quadrupole_coupling_size_MHz": 650, "highest_NQR_line_MHz": 138}, "Se1": {"Vzz_1e21_V_per_m2": -0.33, "asymmetry": 0.0}, "Se2": {"Vzz_1e21_V_per_m2": -0.65, "asymmetry": 0.11}}}, "ground_state": {"method": "r²SCAN+rVV10", "program": "dft", "energy_above_hull_meV_per_atom": 8, "magnetic_order": "none"}, "notes_on_the_results": {"notes": ["At Hf1, Hf2, Se1 and Se2, a coarser mesh of k-points may change the gradient by up to a quarter, or by 0.04 × 10²¹ V/m² where it is small."]}, "run_times": {"this_property": ["r²SCAN+rVV10 single point with electric field gradients, 2 runs (13 atoms): 15 s (320 k-points) and 21 s (700 k-points) on 16 vCPUs (AMD EPYC)."]}}